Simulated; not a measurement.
{"formula": "Ba3Ir", "space_group": "P6_3/mcm", "property": "electric field gradients and quadrupole couplings", "method": {"name": "r²SCAN+rVV10", "program": "dft", "known_error": "These runs use the DFT code's usual PAW data, as the ground state did."}, "notes": ["The gradients are for atoms at rest. Vzz is the tensor's principal value of largest size. A coupling is the size of eQVzz/h, for the isotope's tabulated quadrupole moment Q (Stone, IAEA, INDC(NDS)-0833, 2021).", "Spin–orbit coupling is left out, which can move the gradients at and beside Ir. In our tests it moved some heavy elements' by next to nothing, and Bi's in Bi₂Se₃ by over half.", "The gradients are those of the magnetic state, whose order, uneven filling of the orbitals or slight distortion can give a site a gradient or an asymmetry that the structure's symmetry forbids. Where it makes a site's atoms differ, the largest is given. An NQR line leaves out the hyperfine field of that order, which would split it."], "caution": "Some of these results are doubtful; see the notes after them.", "values": {"sites": {"Ba": {"Vzz_1e21_V_per_m2": 3.78, "asymmetry": 0.06, "isotope": "137Ba", "quadrupole_coupling_size_MHz": 21.6, "highest_NQR_line_MHz": 10.8}, "Ir": {"Vzz_1e21_V_per_m2": -2.18, "asymmetry": 0.0, "Vzz_axis": "along c", "isotope": "191Ir", "quadrupole_coupling_size_MHz": 43.1, "highest_NQR_line_MHz": 21.6}}}, "structure": {"cell": {"a": 7.732, "c": 7.557}, "sites": [["Ba", "6g", 0.3048, 0, 0.25], ["Ir", "2b", 0, 0, 0]], "relaxed_in": "r²SCAN+rVV10", "starting_structure": "a calculated one from the Alexandria database"}, "ground_state": {"method": "r²SCAN+rVV10", "program": "dft", "energy_above_hull_meV_per_atom": 48, "magnetic_order": "ferromagnetic", "kind_of_order_is_decided_in_this_method": false}, "notes_on_the_results": {"notes": ["The gradient at Ir is less sure than the known error says.", "At Ba, a coarser mesh of k-points may change the gradient by up to a quarter, or by 0.04 × 10²¹ V/m² where it is small.", "The remaining notes are on the crystal's structure and ground state.", "The magnetic order is undecided, since no order with opposed spins was tried. DFT often gives a metal weak moments that the real one lacks, so this one's may not be real.", "The moments vanish in a run with spin–orbit coupling, so the magnetic order that is given may exist only without it."]}, "run_times": {"this_property": ["r²SCAN+rVV10 single point with electric field gradients (8 atoms, 11×11×11 k-mesh, spin-polarised): 9.6 min on 4 vCPUs (Intel Xeon).", "r²SCAN+rVV10 single point with electric field gradients on a coarser k-mesh as a check (8 atoms, 9×9×9 k-mesh, spin-polarised): 2.0 min on 4 vCPUs (Intel Xeon).", "Together these used 46 vCPU-minutes."]}}